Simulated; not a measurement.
{"formula": "IrCu4Zn4", "space_group": "I4/mmm", "property": "optical response and colour of a metal", "method": {"name": "r²SCAN", "program": "dft", "known_error": "In our tests on 21 metals, its reflectance near 633 nm missed the measured one by 4 percentage points in the median, but by 19 to 28 in copper, TiN and AuAl₂, and in an earlier test by 38 in VN."}, "notes": ["The spectrum is that of independent particles, without local fields or spin–orbit coupling. The free electrons' damping isn't calculated, but taken as 0.1 eV. The transitions between bands are smeared by 0.1 eV, and their lifetimes, which would smooth peaks and dips, are left out.", "A reflectance is a flat surface's at normal incidence, and the colour is that of its mirror reflection in daylight. They and ε are means over polarisations. The film is free-standing and has that mean ε, and the sunlight is AM1.5G. The sphere is far smaller than the wavelength, and a value for a range is a mean over photon energy.", "r²SCAN puts the filled d bands of Cu too high, so any transitions from them begin too low, in a true metal by some tenths of an eV.", "The lowest plasmon is taken as the first energy at which ε₁ rises through zero with an ε₂ under 2, or under 5 if that zero is sharp. The strongest peak of energy loss can lie far higher. Over 8 eV ε₁ often grazes zero, so the plasmon can be many eV wide, and another zero could have counted. Its energy hasn't been tested against measurement."], "structure": {"cell": {"a": 7.797, "c": 3.75}, "sites": [["Ir", "2a", 0, 0, 0], ["Cu", "8i", 0.3398, 0, 0], ["Zn", "8h", 0.3325, 0.3325, 0]], "relaxed_in": "r²SCAN", "starting_structure": "a calculated one from the Alexandria database"}, "values": {"unscreened_plasma_energy_of_free_electrons_eV": 5.95, "least_unscreened_plasma_energy_over_polarisations_eV": 5.26, "polarisation_of_plasmon_and_onset": "along c", "lowest_plasmon_eV": 14.3, "interband_onset_eV": null, "reflectance_percent": {"450 nm": 58, "550 nm": 67, "633 nm": 67, "650 nm": 67}, "permittivity_at_633_nm": {"ε1": -11, "ε2": 23}, "interband_ε2": {"0.5 eV": 86, "0.75 eV": 38, "1 eV": 27, "1.25 eV": 24, "1.5 eV": 22, "2 eV": 22, "3 eV": 9.8, "5 eV": 7.9}, "plasmonic_quality_−ε1/ε2_at_633_nm": 0.46, "colour_CIELAB": {"L*": 85, "a*": -2, "b*": 8, "C*": 8}, "sunlight_absorbed_by_an_opaque_piece_percent": 31, "daylight_through_a_10_nm_film_percent": 23, "width_of_hyperbolic_range_eV": 0.0, "absorption_of_a_small_sphere_in_water_um2_per_um3": {"400 to 700 nm": 18, "700 to 1350 nm": 4.5}, "mean_interband_ε2_from_800_to_2500_nm": 34}, "ground_state": {"method": "r²SCAN", "program": "dft", "energy_above_hull_meV_per_atom": 57, "magnetic_order": "none"}, "notes_on_the_results": {"notes": ["The free electrons' plasma energy is 5.95 eV (5.3 across c and 7.1 along c). The plasmon is given for light polarised along c, where the crystal conducts best. With the transitions between bands, the lowest plasmon lies at 14.30 eV, where that polarisation's ε₁ rises through zero and ε₂, with the free electrons' part, is 1.5.", "For light polarised along c, the ε₂ of the transitions between bands is already over 1 at 0.3 eV, the lowest energy that is looked at, so no onset is given. A clear window, in which it stays under 1 just above the plasmon, is looked for only where the plasmon lies under 5 eV.", "At 633 nm, depending on the polarisation, it reflects 64% across c and 74% along c, a contrast of 9 points by the unrounded values.", "The absorption of a small sphere of it in water has no strong, clear peak between 0.5 and 5 eV, but rises to 66 μm² per μm³ by 5 eV. The sphere's plasmon needs ε₁ near −3.5 and a small ε₂."]}, "run_times": {"this_property": ["r²SCAN single point with independent-particle optics (9 atoms, 648 k-points, 116 bands, k·p interpolation between the k-points): 77 s on 4 vCPUs (Intel Xeon)."]}}